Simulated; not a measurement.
{"formula": "CoPd4Pt5", "space_group": "P4/mmm", "property": "magnetic ground state among collinear orders", "method": {"name": "r²SCAN", "program": "dft", "known_error": "On metals of V to Ni other than oxides and halides in our tests, it told rightly whether a magnet has a net moment or is an antiferromagnet in 82 of 96, made strong magnets' net moments 14% too large on average, and gave moments to 13 of 22 that have no magnetic order. Its competing phases and elements may have used any of our builds. Put on one zero, their energies agreed within 0.13 meV per atom in nine of ten, but about one magnetic run in fifty ended in another state."}, "notes": ["The moments are spins alone, and a site's is that within a sphere whose radius is about 0.4 of its atom's shortest bond.", "A label such as Pd1 counts that element's sites, in the structure's order.", "The values with spin–orbit coupling rest on a further run, with no atom moved and the spins started along c. All the others leave it out.", "Moments that are too large can reverse the polarisation's sign, as they do in iron.", "r²SCAN puts the magnetic metals Cr, Fe and Co too low in energy beside many of their compounds, so one that has been made can seem unstable, most of all where that element is among its competing phases.", "In our tests r²SCAN made most magnetic metals' net moments too large, a few by over half. A weak moment can be several times too large, and even a large one may not be real."], "caution": "Some of these results are doubtful; see the notes after them.", "values": {"magnetic_order": "ferromagnetic", "kind_of_order_is_decided_in_this_method": true, "net_moment_μB_per_formula_unit": 4.99, "magnetisation_T": 0.39, "site_moments_μB": {"Co": 2.28, "Pd1": 0.29, "Pd2": 0.32, "Pt1": 0.32, "Pt2": 0.39, "Pt3": 0.31}, "spin_polarisation_at_fermi_level_percent": -33, "with_spin_orbit": {"sizes_of_spin_moments_μB": {"Co": 2.25, "Pd": 0.14, "Pt": {"from": 0.11, "to": 0.34}}, "net_spin_moment_μB_per_formula_unit": 3.72}, "without_it_on_the_same_k_points": {"sizes_of_spin_moments_μB": {"Co": 2.27, "Pd": 0.27, "Pt": 0.32}, "net_spin_moment_μB_per_formula_unit": 4.75}, "list_of_orders": [{"order": "parallel spins", "energy_meV_per_magnetic_atom": 0}, {"order": "spins opposed in none of the Co–Co pairs at 2.74 Å and all at 19.60 Å", "energy_meV_per_magnetic_atom": 4.1}, {"order": "spins opposed in 1/4 of the Co–Co pairs at 2.74 Å and all at 19.60 Å", "energy_meV_per_magnetic_atom": 73}, {"order": "spins opposed in 1/4 of the Co–Co pairs at 2.74 Å and none at 19.60 Å", "energy_meV_per_magnetic_atom": 81}, {"order": "spins opposed in all of the Co–Co pairs at 2.74 Å and none at 19.60 Å", "energy_meV_per_magnetic_atom": 161}]}, "structure": {"cell": {"a": 2.742, "c": 19.604}, "sites": [["Co", "1a", 0, 0, 0], ["Pd", "2g", 0, 0, 0.1943], ["Pd", "2g", 0, 0, 0.3983], ["Pt", "1d", 0.5, 0.5, 0.5], ["Pt", "2h", 0.5, 0.5, 0.0903], ["Pt", "2h", 0.5, 0.5, 0.2968]], "relaxed_in": "r²SCAN", "starting_structure": "a calculated one from the Alexandria database"}, "ground_state": {"method": "r²SCAN", "program": "dft", "energy_above_hull_meV_per_atom": 10}, "notes_on_the_results": {"notes": ["By their coarse meshes of k-points, the list's energies can be several meV off.", "The polarisation is averaged over about 0.1 eV, and is negative since it favours the minority spin.", "This is the lowest state found from 11 collinear starts. The list's distances and energies, per Co, are from rougher runs with fewer k-points, on the structure relaxed from parallel spins. With the two compared states relaxed and with the full k-points, the best other state lies 4.7 meV per Co higher. The list leaves out further states, from +103 up."]}}